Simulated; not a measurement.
{"formula": "Rb3CeU2O9", "space_group": "P3m1", "property": "magnetic ordering temperature, exchange couplings and magnons", "method": {"name": "r²SCAN+U (U = 1 eV on Ce and 1 eV on uranium) fit to collinear orders' energies, with a classical Monte Carlo", "program": "The DFT code and UppASD 6.0.2", "known_error": "Our tests had too few crystals with such spins to give its error."}, "notes": ["These values belong to the calculated collinear order, which may well not be the real one, and another order would have others.", "The couplings are from the energies of collinear orders, with the relaxed crystal held. 6 runs were made, in cells of up to 30 atoms. The k-meshes have 18 to 36 points.", "An element's sites are numbered as they come in the structure.", "The remaining notes are on the crystal's structure and ground state.", "The ground state's moments on uranium are the spins alone, without the orbital moments that spin–orbit coupling brings. The real moments on uranium, and their order, may be quite different, or they may vanish.", "In our tests on UO₂, CeO₂ and CeF₃, the gap in r²SCAN+U was about 1 to 3 eV too narrow (against the measured gaps in Chen and Kaltsoyannis, J. Phys. Chem. C 126, 11426, 2022; Lukens et al., Chemical Science, 2023; and Itoh et al., Journal of Luminescence, 2009).", "With spin–orbit coupling a gap in r²SCAN+U is usually too narrow, so it needn't be nearer the real one than the gap without.", "r²SCAN+U can choose the wrong magnetic order, or give one to a crystal that really has none.", "With a U, an order of the f orbitals can distort a crystal far more than it really does."], "caution": "Some of these results are doubtful; see the notes after them.", "structure": {"cell": {"a": 6.154, "c": 7.539}, "sites": [["Rb", "1a", 0, 0, 0], ["Rb", "1b", "1/3", "2/3", 0.3356], ["Rb", "1c", "2/3", "1/3", 0.6641], ["Ce", "1a", 0, 0, 0.4968], ["U", "1b", "1/3", "2/3", 0.8348], ["U", "1c", "2/3", "1/3", 0.1665], ["O", "3d", 0.1746, 0.8254, 0.6772], ["O", "3d", 0.4964, 0.5036, 0.9965], ["O", "3d", 0.8291, 0.1709, 0.3278]], "relaxed_in": "r²SCAN+U (U = 1 eV on Ce and 1 eV on uranium)", "starting_structure": "a calculated one from the Alexandria database"}, "values": {"curie_temperature_K": null}, "ground_state": {"method": "r²SCAN+U", "program": "dft", "energy_above_hull_meV_per_atom": 33, "magnetic_order": "ferromagnetic", "kind_of_order_is_decided_in_this_method": false}, "notes_on_the_results": {"notes": ["The fit is too poor for any of the figures below to be given as a value. Such a misfit comes from couplings of more than two spins, from orbitals that are filled differently in different orders, or from longer couplings than could be fitted.", "They are fitted to E = −Σ J e·e over pairs of unit vectors, so a positive J favours parallel spins. There are 2 couplings, out to 7.5 Å, which take in those of longer bonds. Of the couplings, 1 is too small to tell from none, and taken as none. The fit misses the energies by 0.00 meV per spin, where those energies span 0.01 meV per spin. The spins are U2 1.0 μB, by the orders' net moments. Spin–orbit coupling is left out, and the functional describes the f moments of U badly, so what follows may be far from the truth.", "No coupling reaches 0.01 meV, so its spins are as good as free, and there are no values.", "The remaining notes are on the crystal's structure and ground state.", "The crystal's structure is within 0.1 Å of space group P-3m1.", "The crystal's relaxation began in space group P-3m1 with 15 atoms in the primitive cell, and didn't keep that symmetry.", "The magnetic order is undecided, since the lowest states are too close to rank with confidence."]}, "run_times": {"this_property": ["r²SCAN+U single point, 6 runs (30 atoms, spin-polarised): from 61 s (36 k-points) to 84 s (24 k-points) on 16 vCPUs (AMD EPYC), summing to 7.2 min."]}}